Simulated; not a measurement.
{"formula": "Ba3SnO", "space_group": "Pm-3m", "property": "Seebeck coefficient against doping and temperature", "of": {"carriers": "electrons"}, "method": {"name": "Boltzmann equation at a constant relaxation time, on HSE06's bands with spin–orbit coupling, as our own script fitted them to its levels and r²SCAN's", "program": "The DFT code and BoltzTraP2 26.3.1", "known_error": "In our tests on five undoped semimetals at 300 K, it had the wrong sign in two, and missed the measured coefficients by 8 to 79 μV/K, while it gave another, Fe₂VAl, a false gap of about 1 eV. In our tests on 16 doped crystals with gaps under 1 eV in r²SCAN, it missed 66 measured coefficients by 20 μV/K in the median, and nine in ten by under 70."}, "notes": ["BoltzTraP2 interpolated the bands from 92 k-points that symmetry leaves distinct, and misses further points near the edges by about 2 meV.", "The undoped values hang on the gap, and the coefficient above all on the assumption that electrons and holes have the same relaxation time.", "Each mass is that of one parabolic band with as many electrons and the same conductivity or Seebeck coefficient. Those are of the electrons alone, and count the undoped crystal's own among them.", "While one sign of carrier conducts, the coefficient depends on how the relaxation time changes with energy, and not on its length. The second set of values has scattering in proportion to the density of states, which in doped crystals missed measurements by more, nearly always falling short, and sometimes had the wrong sign.", "Doping only moves the Fermi level in the static crystal's bands, which is crude at 10²¹ per cm³. Phonon drag and polarons are left out, and whether the crystal can be so doped or so heated isn't calculated."], "caution": "Some of these results are doubtful; see the notes after them.", "structure": {"cell": {"a": 5.436}, "sites": [["Ba", "3c", 0, 0.5, 0.5], ["Sn", "1a", 0, 0, 0], ["O", "1b", 0.5, 0.5, 0.5]], "relaxed_in": "r²SCAN+rVV10", "starting_structure": "a measured one from the Crystallography Open Database"}, "values": {"net_doping_per_cm3": [1e+18, 1e+19, 1e+20, 1e+21], "seebeck_coefficient_microvolt_per_K": {"300 K": [-24, -132, -70, -35], "600 K": [16, -21, -104, -67], "900 K": [26, 11, -91, -94]}, "seebeck_coefficient_with_scattering_by_density_of_states_microvolt_per_K": {"300 K": [-14, -40, -31, -6], "600 K": [53, 38, -28, -10], "900 K": [53, 50, 5, -16]}, "conductivity_over_relaxation_time_1e18_per_ohm_m_s": {"300 K": [1.4, 2.0, 10, 42], "600 K": [4.3, 4.4, 8.9, 42], "900 K": [7.6, 7.5, 9.4, 42]}, "undoped_seebeck_coefficient_microvolt_per_K": {"300 K": -2, "600 K": 20, "900 K": 28}, "undoped_seebeck_coefficient_with_scattering_by_density_of_states_microvolt_per_K": {"300 K": -6, "600 K": 54, "900 K": 54}, "undoped_conductivity_over_relaxation_time_1e18_per_ohm_m_s": {"300 K": 1.4, "600 K": 4.4, "900 K": 7.6}, "undoped_carriers_of_each_sign_per_cm3": {"300 K": 4e+18, "600 K": 1.7e+19, "900 K": 3.9e+19}, "fermi_level_above_the_conduction_band_bottom_eV": {"300 K": [0.0, 0.03, 0.13, 0.44], "600 K": [-0.01, 0.0, 0.11, 0.43], "900 K": [-0.02, -0.01, 0.08, 0.41]}, "conductivity_mass_in_electron_masses": {"300 K": [0.16, 0.17, 0.28, 0.67], "600 K": [0.26, 0.27, 0.34, 0.66], "900 K": [0.36, 0.36, 0.4, 0.66]}, "seebeck_mass_in_electron_masses": {"300 K": [0.4, 0.45, 0.52, 1.2], "600 K": [0.5, 0.5, 0.5, 1.1], "900 K": [0.55, 0.55, 0.56, 1.1]}, "highest_power_factor_over_relaxation_time_1e10_W_per_m_K2_s": {"300 K": 7.1, "600 K": 19, "900 K": 37}, "doping_at_that_power_factor_per_cm3": {"300 K": 4e+19, "600 K": 1e+21, "900 K": 1e+21}, "seebeck_coefficient_at_that_power_factor_microvolt_per_K": {"300 K": -117, "600 K": -67, "900 K": -94}, "with_a_coefficient_of_at_least_100_microvolt_per_K": {"highest_power_factor_over_relaxation_time_1e10_W_per_m_K2_s": {"600 K": 9.6, "900 K": 25}, "doping_at_that_power_factor_per_cm3": {"600 K": 1e+20, "900 K": 5e+20}, "seebeck_coefficient_at_that_power_factor_microvolt_per_K": {"600 K": -100, "900 K": -100}}, "gap_of_these_bands_eV": 0.04}, "ground_state": {"method": "r²SCAN+rVV10", "program": "dft", "energy_above_hull_meV_per_atom": 0, "magnetic_order": "none"}, "notes_on_the_results": {"notes": ["The bands are r²SCAN's, corrected by a fit to HSE06's own levels at 70 k-points. Near the edges the fit misses a point that is left out of it by about 9 meV, on average.", "The bands have a gap of 0.04 eV, against an overlap of 0.01 eV in r²SCAN with spin–orbit coupling. A narrow gap or an overlap can change much with the method, and these results with it.", "Within 0.3 eV of their bottom, the conduction bands have minima at a point near k = (0.11, 0, 0) (6 valleys). Here k is in the reciprocal axes of the conventional cell. Valleys with a barrier of under 15 meV between them count as one.", "If the real crystal has a gap, even HSE06 may leave it too narrow or closed, since the structure was relaxed without one, which can move the bonds that set it.", "The undoped crystal's own electrons and holes change the coefficient by 10 μV/K or more up to 10¹⁹ per cm³ at 300 K, up to 10²⁰ at 600 K and up to 10²⁰ at 900 K, and the second set's often at heavier doping and lower temperature too. Those values, of which some even have their sign reversed, hang on the gap, and on giving electrons and holes the same relaxation time.", "The highest power factor is sought among the dopings of 10¹⁷ to 10²¹ per cm³ that give the coefficient the carriers' own sign, and leave the Fermi level within 0.5 eV of the gap. At 600 and 900 K it is still rising at one of those limits. At 600 and 900 K its coefficient is under 100 μV/K in size, so the carriers' own conduction of heat would leave a poor thermoelectric.", "The remaining notes are on the crystal's structure and ground state.", "The ground state's bands, in r²SCAN+rVV10, touch or overlap only slightly, and that functional can close a real gap."]}, "run_times": {"this_property": ["r²SCAN single point, 2 runs (5 atoms): 3 s (54 k-points) and 3 s (9×9×9 k-mesh) on 4 vCPUs.", "r²SCAN single point with band energies, 4 runs (5 atoms, 7×7×7 k-mesh): from 4 s (bands at 9 k-points) to 14 s (bands at 191 k-points) on 4 vCPUs (AMD EPYC), summing to 28 s.", "r²SCAN+SOC single point with band energies, 4 runs (5 atoms, 500 k-points): from 14 s (bands at 19 k-points) to 27 s (bands at 63 k-points) on 16 vCPUs (Intel Xeon), summing to 69 s.", "r²SCAN+SOC single point with band energies, 2 runs (5 atoms, 500 k-points): 30 s (bands at 4 k-points) and 37 s (bands at 8 k-points) on 4 vCPUs.", "Gaussian-process model of a hybrid's correction to the bands, 4 runs: 1 to 2 s each on 4 vCPUs (Intel Xeon), summing to 7 s.", "HSE06+SOC single point with band energies, 3 runs (5 atoms, 54 k-points, light settings): from 5.1 min to 6.8 min (both of those: bands at 19 k-points) on 16 vCPUs, summing to 18 min.", "BoltzTraP2, band interpolation and Boltzmann transport (5 atoms, 8 bands, 92 irreducible k-points): 6 s on 4 vCPUs (Intel Xeon).", "BoltzTraP2, band interpolation and search for valleys (5 atoms, 8 bands, 92 irreducible k-points): 8 s on 4 vCPUs (Intel Xeon).", "Together these used 5.2 vCPU-hours."]}}